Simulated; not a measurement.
{"formula": "BaTm2S4", "space_group": "Pnma", "property": "dielectric response", "method": {"name": "r²SCAN perturbation theory for the field, and r²SCAN+rVV10 finite displacements for the vibrations, at 0 K", "program": "our DFT code", "known_error": "In our tests against measurements, in r²SCAN, electronic permittivities of main-group and closed-shell compounds were typically 4% too high (65 crystals), and static ones under 20 were 4% off (85, mostly measured at room temperature), but no tested crystal had 4f in the core without being an oxide."}, "notes": ["The indices and the reflectance, at normal incidence, hold well below the gap and above the vibrations, and the polarisability is by Clausius and Mossotti's relation. A single permittivity is a mean over directions, and the single index and the reflectance follow from the mean electronic permittivity. The principal indices are listed lowest first, and the birefringence is their spread.", "Tensors have x along a and y in the plane of a and b, and a Born tensor is that of the atom at its site's listed position, with a row for each direction of the field. An element's sites are numbered in the structure's order.", "The listed frequencies are harmonic, at Γ and transverse, with each degenerate set given once. Stability away from Γ wasn't calculated.", "The remaining notes are on the crystal's structure and ground state.", "Tm is calculated as trivalent, with its 4f electrons held in the core, so their moment and levels are left out. Its PAW file is pslibrary's, regenerated with an added f projector that was set by agreement with VASP.", "Tm's empty 4f level may really lie below the conduction band, and narrow the gap.", "The gap in r²SCAN+rVV10 is usually too narrow, unless a real 4f level lies inside it."], "structure": {"cell": {"a": 12.129, "b": 3.967, "c": 14.312}, "sites": [["Ba", "4c", 0.2415, 0.25, 0.1628], ["Tm", "4c", 0.0655, 0.25, 0.3916], ["Tm", "4c", 0.079, 0.25, 0.899], ["S", "4c", 0.0819, 0.25, 0.5764], ["S", "4c", 0.2933, 0.25, 0.8405], ["S", "4c", 0.3771, 0.25, 0.5232], ["S", "4c", 0.4768, 0.25, 0.283]], "relaxed_in": "r²SCAN+rVV10", "starting_structure": "a calculated one from the Materials Project"}, "values": {"static_permittivity": 13.7, "electronic_permittivity": 5.52, "ionic_permittivity": 8.18, "refractive_index": 2.35, "principal_refractive_indices": [2.316, 2.357, 2.377], "birefringence": 0.061, "reflectance_below_the_gap": 0.162, "electronic_polarisability_Å3_per_formula_unit": 24.7, "static_permittivity_tensor": [[12.7, 0, 0], [0, 14.7, 0], [0, 0, 13.7]], "electronic_permittivity_tensor": [[5.36, 0, 0], [0, 5.65, 0], [0, 0, 5.55]], "born_charges_e": [{"site": "Ba", "mean": 2.71, "tensor": [[2.97, 0, 0.03], [0, 2.42, 0], [0.13, 0, 2.75]]}, {"site": "Tm1", "mean": 3.83, "tensor": [[3.28, 0, -0.21], [0, 4.14, 0], [-0.11, 0, 4.06]]}, {"site": "Tm2", "mean": 3.72, "tensor": [[3.41, 0, -0.38], [0, 4.25, 0], [-0.28, 0, 3.51]]}, {"site": "S1", "mean": -2.53, "tensor": [[-2.36, 0, -0.12], [0, -2.76, 0], [0.02, 0, -2.48]]}, {"site": "S2", "mean": -2.6, "tensor": [[-3.02, 0, -0.12], [0, -2.78, 0], [-0.09, 0, -2.02]]}, {"site": "S3", "mean": -2.54, "tensor": [[-2.21, 0, 0.09], [0, -2.78, 0], [0.05, 0, -2.61]]}, {"site": "S4", "mean": -2.59, "tensor": [[-2.07, 0, 0.41], [0, -2.5, 0], [0.5, 0, -3.21]]}], "infrared_active_frequencies_cm-1": [50, 54, 58, 61, 73, 83, 96, 97, 111, 114, 132, 133, 157, 161, 180, 185, 191, 210, 212, 213, 219, 230, 231, 239, 251, 262, 278, 284, 303, 309, 325, 326], "permittivity_that_each_adds": [0.0, 0.0, 0.02, 0.01, 0.02, 0.0, 0.05, 0.01, 0.14, 0.25, 0.0, 0.07, 0.11, 0.83, 0.0, 1.61, 2.91, 0.02, 0.09, 0.89, 0.03, 0.34, 0.03, 0.56, 0.02, 0.08, 0.01, 0.03, 0.0, 0.0, 0.0, 0.03], "other_optical_frequencies_cm-1": [46, 49, 52, 58, 66, 67, 68, 71, 73, 78, 78, 79, 80, 83, 93, 108, 117, 123, 130, 135, 146, 155, 164, 185, 197, 200, 201, 205, 213, 216, 220, 223, 227, 227, 230, 233, 234, 234, 235, 238, 239, 256, 265, 270, 294, 296, 311, 331, 334], "highest_polar_longitudinal_frequency_cm-1": 337}, "ground_state": {"method": "r²SCAN+rVV10", "program": "our DFT code", "energy_above_hull_meV_per_atom": 0, "magnetic_order_without_4f_moments": "none"}, "notes_on_the_results": {"notes": ["Of the 8.18 that the ions add to the mean permittivity, 2.91 comes from the vibration at 191 cm⁻¹ (kinetic energy 79% S and 17% Tm), 1.61 from that at 185 cm⁻¹ (80% S and 18% Tm) and 0.89 from that at 213 cm⁻¹ (87% S and 12% Tm). The lowest vibration that adds 0.1 or more is at 111 cm⁻¹ (76% Ba and 22% Tm), and adds 0.14. The polar vibrations' mean frequency, weighted by what each adds and taken over inverse squares, is 182 cm⁻¹. That leaves out those under 96 cm⁻¹, which together add only 0.05.", "The lowest optical vibration's kinetic energy is 63% Tm, 21% Ba and 16% S, and the highest one's 94% S.", "The structure's symmetry forbids piezoelectricity."]}, "run_times": {"this_property": ["Our DFT code, r²SCAN+rVV10 finite-difference Γ-point phonons with their ground state (28 atoms, 24 k-points): 16 min on 16 vCPUs (AMD EPYC).", "Our DFT code, r²SCAN DFPT permittivity and Born charges with their ground state (28 atoms, 24 k-points, 160-point k-mesh for the field's response in a reduced basis): 10 min on 16 vCPUs (AMD EPYC).", "Together these used 7.1 vCPU-hours."]}}